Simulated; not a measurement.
{"formula": "LiZn13", "space_group": "Fm-3c", "property": "optical response and colour of a metal", "method": {"name": "r²SCAN", "program": "dft", "known_error": "In our tests on 21 metals, its reflectance near 633 nm missed the measured one by 4 percentage points in the median, but by 19 to 28 in copper, TiN and AuAl₂, and in an earlier test by 38 in VN."}, "notes": ["The spectrum is that of independent particles, without local fields or spin–orbit coupling. The free electrons' damping isn't calculated, but taken as 0.1 eV. The transitions between bands are smeared by 0.1 eV, and their lifetimes, which would smooth peaks and dips, are left out.", "A reflectance is a flat surface's at normal incidence, and the colour is that of its mirror reflection in daylight. They and ε are means over polarisations. The film is free-standing and has that mean ε, and the sunlight is AM1.5G. The sphere is far smaller than the wavelength, and a value for a range is a mean over photon energy. The dip is the lowest clear local minimum from 390 to 750 nm, and its place is only rough.", "The lowest plasmon is taken as the first energy at which ε₁ rises through zero with an ε₂ under 2, or under 5 if that zero is sharp. The strongest peak of energy loss can lie far higher. Over 8 eV ε₁ often grazes zero, so the plasmon can be many eV wide, and another zero could have counted. Its energy hasn't been tested against measurement."], "values": {"unscreened_plasma_energy_of_free_electrons_eV": 3.85, "lowest_plasmon_eV": 11.66, "interband_onset_eV": null, "reflectance_percent": {"450 nm": 72, "550 nm": 70, "633 nm": 72, "650 nm": 73}, "permittivity_at_633_nm": {"ε1": -17, "ε2": 40}, "dip_in_reflectance": {"wavelength_nm": 580, "reflectance_percent": 70}, "interband_ε2": {"0.5 eV": 15, "0.75 eV": 55, "1 eV": 58, "1.25 eV": 71, "1.5 eV": 79, "2 eV": 38, "3 eV": 20, "5 eV": 3.1}, "plasmonic_quality_−ε1/ε2_at_633_nm": 0.44, "colour_CIELAB": {"L*": 87, "a*": 1, "b*": -2, "C*": 2}, "sunlight_absorbed_by_an_opaque_piece_percent": 29, "daylight_through_a_10_nm_film_percent": 10, "absorption_of_a_small_sphere_in_water_um2_per_um3": {"400 to 700 nm": 7.3, "700 to 1350 nm": 1.9}, "mean_interband_ε2_from_800_to_2500_nm": 59}, "structure": {"cell": {"a": 12.029}, "sites": [["Li", "8a", 0.25, 0.25, 0.25], ["Zn", "8b", 0, 0, 0], ["Zn", "96i", 0, 0.1193, 0.1807]], "relaxed_in": "r²SCAN", "starting_structure": "a calculated one from the Materials Project"}, "ground_state": {"method": "r²SCAN", "program": "dft", "energy_above_hull_meV_per_atom": 0, "magnetic_order": "none"}, "notes_on_the_results": {"notes": ["The mean ε₁ first rises through zero at 0.43 eV, but with an ε₂ of 28 that is too damped to count as a plasmon. The lowest zero that is sharp, or has little loss, is the plasmon at 11.66 eV.", "Up to 8 eV, the mean ε₂ of the transitions between bands has a local peak of 85 at 1.4 eV. It is already over 1 at 0.3 eV, the lowest energy that is looked at, so no onset is given. A clear window, in which it stays under 1 just above the plasmon, is looked for only where the plasmon lies under 5 eV.", "The absorption of a small sphere of it in water has no strong, clear peak between 0.5 and 5 eV, but rises to 72 μm² per μm³ by 5 eV. The sphere's plasmon needs ε₁ near −3.5 and a small ε₂."]}, "run_times": {"this_property": ["r²SCAN single point with independent-particle optics (28 atoms, 5×5×5 k-mesh, 291 bands, k·p interpolation between the k-points): 2.2 min on 4 vCPUs (AMD EPYC)."]}}